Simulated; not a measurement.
{"property": "core-level binding energies and their shifts (XPS)", "surface": "bare TiN(100)", "species": "OH (hydroxyl radical), adsorbed whole. Its O is bonded to 1 Ti of the surface.", "structure_from": "r²SCAN+rVV10 in our DFT code relaxed it, after a search with a learned potential. It's the lowest structure found in which the adsorbate stays whole, and its reactions, which may lead lower, weren't searched for. In that functional it lies at -4.07 eV from the clean slab and the free adsorbate.", "series": ["Core levels after adsorption of OHx on bare TiN(100), changing the number of H", "Core levels after adsorption of the radicals CH3, NH2, OH and F on bare TiN(100), changing the element", "Core levels after adsorption of OH on the bare (100) faces of cubic nitrides and carbides, changing the compound", "Core levels after adsorption of OH on the metals, nitrides and oxides that meet in selective deposition, changing the surface"], "slab": "The slab was cut from the bulk crystal, with 4 atomic layers. The lowest 2 are held at the bulk's places. Here its cell has 52 Ti, 52 N, O and H in all, on 1.16 nm², which makes 0.86 of the added species per nm².", "definition": "A binding energy is the energy that takes one electron out of that atom's core shell, with the other electrons relaxed and the nuclei held, as in the main line of an X-ray photoelectron spectrum (XPS). It counts from the Fermi level. For a shift from a gas, the clean face's work function is added. A shift is this line less the other, so that a positive one is a higher binding energy. Its initial-state part is the change in the depth of the shell's Kohn–Sham level without a hole, and its final-state part is the rest, which is negative where the hole is better screened. Satellites, multiplets and vibrations are left out.", "method": "Plane-wave PAW DFT in VASP 6.6.1, in r²SCAN, RPBE and PBEsol, all on that one structure, with a cutoff of 450 eV, real-space projectors, Gaussian smearing of 0.15 eV, a Γ-centred 3×3 mesh, and the Coulomb kernel cut off across the vacuum. The PAW files are Ti_sv, N_GW, O and H. Each energy is the difference of two self-consistent total energies, with and without the hole (ΔSCF). The hole is spherical and has no spin, and the rest of the core is frozen. The runs have no spin. The electron goes to the Fermi level. Our own classical correction, for a charge and its mirror image with the calculated dipole, takes out the repulsion of the hole's periodic images. Charges are Bader's, from critic2, and count the hole's own. They're only a rough guide to a shift, since a hole makes its atom's basin swell, and the border between two atoms of one element moves easily. So a species' gain of Bader electrons overstates what the hole draws from the slab, most of all where its atom is bonded to the surface. A bond here is a distance within about 0.4 Å of the sum of two covalent radii.", "scale": "The calculation gives only differences, so each functional is made to match one measured line of each element, which no shift depends on: O 1s at 539.9 eV in H2O gas (as given by Ozaki et al., 2016); Ti 2p3/2 at 453.8 eV from the Fermi level in titanium (as given by the X-Ray Data Booklet); N 1s at 405.52 eV in NH3 gas (as given by Jana and Herbert, 2023).", "known_errors": "Our lab check was on faces of metals, clean and with atoms or small molecules. r²SCAN missed 19 measured shifts of the substrate's own top atoms by 0.07 eV on average, or 20% of their mean size (RPBE by 0.06 eV and PBEsol by 0.06 eV), and by 0.1 at most, and had the right sign in 15 of the 15 of 0.2 eV or more. It missed 34 binding energies by 0.20 eV on average, or 0.05% (RPBE by 0.26 eV and PBEsol by 0.27 eV), and by 0.7 at most. In a change of those from one species or surface to another it missed by 0.29 eV, or 23% of the changes' mean size. That met our own marks. It had no case like this one, with such a species on this sort of substrate, so these values' errors may be larger. The scale of Ti is set in a metallic crystal, and carries over to other materials less well. On such scales r²SCAN's binding energies of gases were off from measurements by -0.1 to +0.1 eV for Sn, -1.2 to -0.3 eV for Ti, -1.1 to -0.3 eV for Cr, +0.3 to +0.4 eV for Fe and +0.2 to +0.9 eV for Co (at most 0.3%), and no other element was tested. A distance between such a line and another element's has that error too, and shifts between like compounds should be surer. On the molecules by which we chose the PAW files, r²SCAN's shifts differed on average from those of all-electron PySCF, whose whole core relaxes, by 0.03 eV for O (2%; 8 molecules; 0.05 eV in the final-state part alone), 0.09 eV for Ti (3%; 3 molecules; 0.10 eV in the final-state part alone) and 0.04 eV for N (1%; 8 molecules; 0.02 eV in the final-state part alone). In tests on Al, Cu or Ru, a line moved by 0.02 eV on average and 0.07 at most with the holes twice as far apart, at the same coverage (6 holes, in PBEsol); by 0.01 eV on average and 0.02 at most with a finer k-mesh (6 holes, in PBEsol); by 0.04 eV on average and 0.14 at most with a cutoff of 600 eV and exact projectors (6 holes, in r²SCAN). At the top of a tall species the holes' distance moved one by 0.11 eV. No thicker slab of a metal was tested. No shift of a surface species from a free molecule was checked against measurements, and such a one also has the error of the face's vacuum level. The lines are for this coverage, and include the field of the species in the other cells. In three PBEsol tests outside metals, a quarter of the coverage moved a line by 0.14 to 0.37 eV, or 14 to 27% of the species' change to the vacuum level. A line also depends on its structure: bonds 0.02 Å shorter moved one molecule's Hf 4f by 0.22 eV.", "substrate": {"about": "Its own lines are of a hole in a supercell of 128 atoms of the bulk crystal, at the slab's calculated lattice. The scales' crystals have lattices of their own, so even a pure metal's line can differ a little from the one that sets its scale.", "binding_energy_eV": {"Ti 2p3/2": {"r²SCAN": 454.73, "RPBE": 454.75, "PBEsol": 454.76}, "N 1s": {"r²SCAN": 397.22, "RPBE": 397.22, "PBEsol": 397.43}}, "clean_face's_work_function_eV": {"r²SCAN": 2.71, "RPBE": 2.63, "PBEsol": 2.91}, "work_function_with_the_species_in_r²SCAN_eV": 2.96}, "lines": [{"line": "O 1s", "atom": "O1", "which_is": "O in OH, bonded to H, and to Ti of the surface", "atoms_like_it_with_itself": 1, "bond_lengths_ang": {"H": [0.96], "surface Ti": [1.86]}, "height_over_the_clean_face's_outermost_heavy_atom_ang": 2.0, "binding_energy_eV": {"r²SCAN": 531.18, "RPBE": 531.08, "PBEsol": 531.12}, "shifts": [{"from": "free H2O's O bonded to 2 H", "eV": {"r²SCAN": -6.01, "RPBE": -6.19, "PBEsol": -5.87}, "initial-state_part_in_r²SCAN_eV": -1.55, "final-state_part_in_r²SCAN_eV": -4.46}], "in_r²SCAN": {"bader_charge_without_and_with_the_hole_e": [-1.24, -0.81], "species'_gain_of_bader_electrons_with_the_hole": 0.45, "correction_for_the_hole's_images_already_included_eV": -0.02}}, {"line": "Ti 2p3/2", "atom": "Ti2", "which_is": "surface Ti bonded to 5 N, and to O of the species", "atoms_like_it_with_itself": 1, "bond_lengths_ang": {"N": [2.13, 2.13, 2.14, 2.14, 2.31], "species O": [1.86]}, "height_over_the_clean_face's_outermost_heavy_atom_ang": 0.2, "binding_energy_eV": {"r²SCAN": 455.58, "RPBE": 455.5, "PBEsol": 455.49}, "shifts": [{"from": "the substrate's own line", "eV": {"r²SCAN": 0.85, "RPBE": 0.74, "PBEsol": 0.73}, "initial-state_part_in_r²SCAN_eV": 0.8, "final-state_part_in_r²SCAN_eV": 0.05}], "in_r²SCAN": {"bader_charge_without_and_with_the_hole_e": [2.03, 1.66], "correction_for_the_hole's_images_already_included_eV": 0.0}}], "agreement_of_the_functionals": {"shifts_whose_sign_they_agree_on": 2, "shifts_whose_sign_they_disagree_on": 0, "their_mean_span": "0.22 eV, or 6% of the shifts' mean size"}, "clean_face's_top_atoms'_binding_energies_in_r²SCAN_eV": ["Ti bonded to 5 N, 0.2 Å deep: 454.80", "Ti bonded to 6 N, 2.2 Å deep: 454.55"], "structure": {"about": "In Å, with z along the outward normal. The atoms with lines are numbered, and the rest of the species and the slab's nearest atoms follow.", "cell_ang": [[10.77, 0.0, 0.0], [0.0, 10.77, 0.0], [0.0, 0.0, 19.0]], "atoms": ["O1 0.00 0.00 0.00", "Ti2 0.00 -0.02 -1.86", "H 0.17 -0.79 0.53", "N 0.42 -2.11 -2.08", "N -0.41 2.05 -2.09", "N 2.09 0.39 -2.11", "N -2.08 -0.45 -2.11", "N 0.01 -0.03 -4.17", "Ti -2.48 1.62 -2.21", "Ti 1.66 2.45 -2.21", "Ti -1.65 -2.51 -2.22", "Ti 2.49 -1.68 -2.22", "Ti -0.40 2.01 -4.22", "Ti -2.04 -0.44 -4.23", "Ti 0.41 -2.07 -4.22", "Ti 2.05 0.38 -4.23"]}, "run_times": ["the ground state of a slab in VASP, in PBEsol and then RPBE and then r²SCAN (106 atoms): 1,826 s on 16 vCPUs (Intel Xeon).", "a core hole of a slab in VASP, in PBEsol and then RPBE and then r²SCAN, 2 runs (106 atoms): 1,916 to 4,475 s each on 16 vCPUs (AMD EPYC, Intel Xeon)."]}